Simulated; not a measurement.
{"formula": "Nb3V8Al", "space_group": "P3m1", "property": "optical response and colour of a metal", "method": {"name": "r²SCAN", "program": "dft", "known_error": "In our tests on 21 metals, its reflectance near 633 nm missed the measured one by 4 percentage points in the median, but by 19 to 28 in copper, TiN and AuAl₂, and in an earlier test by 38 in VN."}, "notes": ["The spectrum is that of independent particles, without local fields or spin–orbit coupling. The free electrons' damping isn't calculated, but taken as 0.1 eV. The transitions between bands are smeared by 0.1 eV, and their lifetimes, which would smooth peaks and dips, are left out.", "A reflectance is a flat surface's at normal incidence, and the colour is that of its mirror reflection in daylight. They and ε are means over polarisations. The film is free-standing and has that mean ε, and the sunlight is AM1.5G. The sphere is far smaller than the wavelength, and a value for a range is a mean over photon energy.", "The lowest plasmon is taken as the first energy at which ε₁ rises through zero with an ε₂ under 2, or under 5 if that zero is sharp. The strongest peak of energy loss can lie far higher. Over 8 eV ε₁ often grazes zero, so the plasmon can be many eV wide, and another zero could have counted. Its energy hasn't been tested against measurement."], "structure": {"cell": {"a": 5.012, "c": 8.189}, "sites": [["Nb", "1a", 0, 0, 0], ["Nb", "1a", 0, 0, 0.3742], ["Nb", "1b", "1/3", "2/3", 0.4995], ["V", "1c", "2/3", "1/3", 0.439], ["V", "1c", "2/3", "1/3", 0.9403], ["V", "3d", 0.4981, 0.5019, 0.1855], ["V", "3d", 0.8366, 0.1634, 0.6865], ["Al", "1b", "1/3", "2/3", 0.8738]], "relaxed_in": "r²SCAN", "starting_structure": "a calculated one from the Alexandria database"}, "values": {"unscreened_plasma_energy_of_free_electrons_eV": 2.69, "least_unscreened_plasma_energy_over_polarisations_eV": 1.55, "polarisation_of_plasmon_and_onset": "across c", "lowest_plasmon_eV": 19.74, "interband_onset_eV": null, "reflectance_percent": {"450 nm": 60, "550 nm": 60, "633 nm": 61, "650 nm": 61}, "permittivity_at_633_nm": {"ε1": -0.4, "ε2": 32}, "interband_ε2": {"0.5 eV": 125, "0.75 eV": 73, "1 eV": 53, "1.25 eV": 44, "1.5 eV": 37, "2 eV": 31, "3 eV": 22, "5 eV": 12}, "plasmonic_quality_−ε1/ε2_at_633_nm": 0.01, "colour_CIELAB": {"L*": 82, "a*": 0, "b*": 1, "C*": 1}, "sunlight_absorbed_by_an_opaque_piece_percent": 36, "daylight_through_a_10_nm_film_percent": 14, "width_of_hyperbolic_range_eV": 0.0, "absorption_of_a_small_sphere_in_water_um2_per_um3": {"400 to 700 nm": 10, "700 to 1350 nm": 3.6}, "mean_interband_ε2_from_800_to_2500_nm": 60}, "ground_state": {"method": "r²SCAN", "program": "dft", "energy_above_hull_meV_per_atom": 108, "magnetic_order": "none"}, "notes_on_the_results": {"notes": ["The free electrons' plasma energy is 2.69 eV (3.1 across c and 1.6 along c). The plasmon is given for light polarised across c, where the crystal conducts best. With the transitions between bands, the lowest plasmon lies at 19.74 eV, where that polarisation's ε₁ rises through zero and ε₂, with the free electrons' part, is 0.49.", "For light polarised across c, the ε₂ of the transitions between bands is already over 1 at 0.3 eV, the lowest energy that is looked at, so no onset is given. A clear window, in which it stays under 1 just above the plasmon, is looked for only where the plasmon lies under 5 eV.", "At 633 nm, by axis, ε is −1.5 + 31i across c and 1.8 + 32i along c.", "The absorption of a small sphere of it in water has no strong, clear peak between 0.5 and 5 eV, but rises to 37 μm² per μm³ by 5 eV. The sphere's plasmon needs ε₁ near −3.5 and a small ε₂.", "From 1.33 eV to 2.29 eV, ε₁ is negative for one polarisation and positive for another, and that is the widest of several such stretches. But to count as hyperbolic it has to be larger in size than ε₂ in both, and no such range is 0.05 eV wide. Within that stretch it comes nearest at 1.44 eV, where ε is −4.2 + 40i across c and 3.3 + 38i along c."]}, "run_times": {"this_property": ["r²SCAN single point with independent-particle optics (12 atoms, 450 k-points, 185 bands, k·p interpolation between the k-points): 5.6 min on 4 vCPUs (Intel Xeon)."]}}